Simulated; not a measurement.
{"formula": "MoCo2B4", "space_group": "Immm", "property": "orbital make-up of the electronic states", "method": {"name": "r²SCAN, with Löwdin's projections of the states", "program": "our DFT code", "known_error": "In our tests on 61 crystals, our DFT code and VASP agreed within 0.05 eV on a centre and 1 point on a share nine times in ten, but another choice of orbitals often changes a share by 10 to 60% of itself, and typically moves a centre by 0.1 eV, or by 0.3 for an early metal's d and 0.7 for a metal's p."}, "notes": ["Our DFT code projects the states on free atoms' orbitals, made orthogonal by Löwdin's method, and our own script averages over energy, so counts and shares are approximate.", "A shell's centre is the mean energy of the middle 80% of its filled states, over all its element's atoms, and its marks are the means around their 10% and 90% points. Its count includes its share of the bonds, so a formally empty shell has one too.", "Energies are from the Fermi level, and states are counted down to −12 eV, or −17 for Mo 4d and B 2p. A shell may have gaps between its marks, so its centre is a mean and needn't be a level. Weight in a distant band can pull a mark far out, and the centre too.", "Densities of states are of both spins, and are converged to about 5%, except beside narrow peaks and in dips. Those at the Fermi level are averaged over about 0.1 eV, so beside a steep edge they take in its tail.", "The rest of the states lies in shells that aren't named, such as most elements' outer s, or in no orbital, as between the atoms. Most metals' empty p shells aren't projected on, so their neighbours' counts and shares take in part of that weight.", "The remaining notes are on the crystal's structure and ground state.", "r²SCAN puts the magnetic metals Cr, Fe and Co too low in energy beside many of their compounds, so one that has been made can seem unstable, most of all where that element is among its competing phases."], "structure": {"cell": {"a": 3.013, "b": 3.044, "c": 12.366}, "sites": [["Mo", "2a", 0, 0, 0], ["Co", "4j", 0.5, 0, 0.1855], ["B", "4i", 0, 0, 0.425], ["B", "4j", 0.5, 0, 0.3477]], "relaxed_in": "r²SCAN", "starting_structure": "a calculated one from the Materials Project"}, "values": {"filled_shells": {"Mo 4d": {"electrons_per_atom": 5.1, "centre_eV": -4.76, "lower_mark_eV": -10.1, "upper_mark_eV": -1.1}, "Co 3d": {"electrons_per_atom": 7.8, "centre_eV": -2.55, "lower_mark_eV": -5.3, "upper_mark_eV": -0.9}, "B 2p": {"electrons_per_atom": 2.5, "centre_eV": -6.23, "lower_mark_eV": -10.8, "upper_mark_eV": -3.1}}, "states_at_the_fermi_level_per_eV_per_atom": 0.26, "mean_states_per_eV_per_atom_in_ranges_from_the_fermi_level": {"−1.5 to 0 eV": 0.62, "−0.3 to 0 eV": 0.22, "0 to 0.3 eV": 0.29, "0 to 1.5 eV": 0.42}, "shares_at_the_fermi_level_percent": {"Co 3d": 60, "Mo 4d": 23, "B 2p": 15, "the rest": 3}, "states_at_the_fermi_level_per_eV_per_atom_of_its_element": {"Mo 4d": 0.41, "Co 3d": 0.54, "B 2p": 0.069}}, "ground_state": {"method": "r²SCAN", "program": "our DFT code", "energy_above_hull_meV_per_atom": 12, "magnetic_order": "none"}, "notes_on_the_results": {"notes": ["Within 1.5 eV of the Fermi level the density of states, per eV and atom and averaged over about 0.1 eV, is highest (1.36) at −1.40 eV. It stays above half of that from −1.88 to −0.88 eV. Within 1.5 eV of the Fermi level it is lowest (0.16) at −0.35 eV."]}, "run_times": {"this_property": ["Our DFT code, r²SCAN single point with density of states (7 atoms, 12×12×12 k-mesh, 22×22×22 k-mesh for the density of states): 17 s on 16 vCPUs (AMD EPYC)."]}}